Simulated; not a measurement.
{"formula": "Rb3Ca2PaO6", "space_group": "C2/m", "property": "electric field gradients and quadrupole couplings", "method": {"name": "r²SCAN", "program": "dft", "known_error": "In our tests on 74 crystals, 83 quadrupole couplings of various elements lay typically 10% from the measured ones, and within 25% four times in five, though small ones can be far off."}, "notes": ["The gradients are for atoms at rest. Vzz is the tensor's principal value of largest size. A coupling is the size of eQVzz/h, for the isotope's tabulated quadrupole moment Q (Stone, IAEA, INDC(NDS)-0833, 2021). A site's number counts its element's sites in the structure's order. The gradients are calculated with harder PAW data than usual, which can change the gradients at elements other than Pa by about a tenth.", "Spin–orbit coupling is left out, which can move the gradients at and beside Pa. In our tests it moved some heavy elements' by next to nothing, and Bi's in Bi₂Se₃ by over half.", "The remaining notes are on the crystal's structure and ground state.", "Few compounds of Pa have been made, so a missing competing phase is likelier than usual.", "Where empty 5f levels set the gap, that in r²SCAN can be far narrower than a hybrid functional's, and we haven't tested it against measurement.", "With spin–orbit coupling a gap in r²SCAN is usually too narrow, so it needn't be nearer the real one than the gap without."], "values": {"sites": {"Rb1": {"Vzz_1e21_V_per_m2": -12.7, "asymmetry": 0.01, "isotope": "87Rb", "quadrupole_coupling_size_MHz": 40.8, "highest_NQR_line_MHz": 20.4}, "Rb2": {"Vzz_1e21_V_per_m2": -11.9, "asymmetry": 0.05, "isotope": "87Rb", "quadrupole_coupling_size_MHz": 38.5, "highest_NQR_line_MHz": 19.2}, "Ca": {"Vzz_1e21_V_per_m2": 3.02, "asymmetry": 0.08, "isotope": "43Ca", "quadrupole_coupling_size_MHz": 2.98, "highest_NQR_line_MHz": 0.639}, "Pa": {"Vzz_1e21_V_per_m2": 41.5, "asymmetry": 0.04, "Vzz_axis": "at 58° to its shortest bond (to O)"}, "O1": {"Vzz_1e21_V_per_m2": -0.54, "asymmetry": 0.56, "isotope": "17O", "quadrupole_coupling_size_MHz": 0.334, "highest_NQR_line_MHz": 0.095}, "O2": {"Vzz_1e21_V_per_m2": -0.51, "asymmetry": 0.32, "isotope": "17O", "quadrupole_coupling_size_MHz": 0.313, "highest_NQR_line_MHz": 0.092}}}, "structure": {"cell": {"a": 6.106, "b": 10.573, "c": 6.795, "beta": 107.31}, "sites": [["Rb", "2a", 0, 0, 0], ["Rb", "4g", 0, 0.3267, 0], ["Ca", "4h", 0, 0.1664, 0.5], ["Pa", "2d", 0, 0.5, 0.5], ["O", "4i", 0.2529, 0, 0.6807], ["O", "8j", 0.2134, 0.3462, 0.6782]], "relaxed_in": "r²SCAN", "starting_structure": "a calculated one from the Alexandria database"}, "ground_state": {"method": "r²SCAN", "program": "dft", "energy_above_hull_meV_per_atom": 0, "magnetic_order": "none"}, "run_times": {"this_property": ["r²SCAN single point with electric field gradients (12 atoms, 180 k-points, 800 eV cutoff): 66 s on 4 vCPUs (Intel Xeon)."]}}